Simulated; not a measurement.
{"formula": "Gd2OS2", "space_group": "P2_1/c", "property": "phonon spectrum", "method": {"name": "harmonic phonons by finite displacements in r²SCAN", "program": "The DFT code for the forces and phonopy 4.13 for the interpolation, with our own scripts for the force constants and sums", "known_error": "In our tests of r²SCAN on magnetic insulators, mostly with a U, the highest optical frequency at Γ, without any longitudinal shift, was typically 1% from the measured one and at worst 35% (17 crystals), and the entropy, which lacks the spins' part, up to 22% too low (4)."}, "notes": ["The force constants are from frozen waves at 8 distinct wavevectors, on a superlattice that is at least 13 Å across.", "The LO–TO splitting is from Born charges and ε∞ found by perturbation theory with PBEsol, on the crystal as relaxed in PBEsol, so the longitudinal modes and the highest frequency are less sure than the rest.", "The sums over the modes are given whether or not the crystal survives to each temperature, and leave out anharmonicity, thermal expansion and the spins' part.", "An instability between the calculated wavevectors could be missed, as could a weak one to a uniform strain.", "The Debye temperature is that of a Debye spectrum with the same mean frequency, and can lie far from the usual one, which rests on the sound waves.", "The dispersion's lines are in the reciprocal axes of the conventional cell, and run from Γ up to the wave that doubles the primitive cell. A point with * is interpolated, which is least sure for the lowest branches, and can make a real mode imaginary. At ζ = 0 the longitudinal modes have their shift for that direction.", "Wavevectors q are in the reciprocal axes of the conventional cell.", "The remaining notes are on the crystal's structure and ground state.", "The gap in r²SCAN is typically 20 to 30% too narrow, by our tests.", "r²SCAN can choose the wrong magnetic order, or give one to a crystal that really has none."], "caution": "The crystal's structure or ground state is in some doubt; see the notes after the results.", "structure": {"cell": {"a": 8.356, "b": 6.999, "c": 6.928, "beta": 99.21}, "sites": [["Gd", "4e", 0.0777, 0.1406, 0.3178], ["Gd", "4e", 0.3619, 0.5545, 0.2492], ["O", "4e", 0.117, 0.0871, 0.6492], ["S", "4e", 0.1784, 0.6384, 0.5704], ["S", "4e", 0.4227, 0.2237, 0.47]], "relaxed_in": "r²SCAN", "starting_structure": "a measured one from the Crystallography Open Database"}, "values": {"has_imaginary_modes": false, "highest_frequency_cm-1": 501, "optical_frequencies_at_gamma_cm-1": [65, 67, 80, 81, 82, 96, 96, 99, 103, 108, 111, 116, 122, 125, 129, 140, 141, 154, 155, 156, 173, 174, 177, 182, 185, 185, 197, 200, 201, 212, 214, 214, 220, 224, 229, 229, 232, 249, 257, 266, 268, 268, 271, 290, 294, 362, 365, 366, 366, 390, 401, 404, 413, 447, 450, 455, 500], "frequencies_at_zone_boundary_cm-1": {"q = (1/2, 0, 0)": [47, 48, 48, 59, 67, 72, 83, 89, 95, 97, 100, 101, 102, 106, 108, 110, 129, 134, 135, 142, 158, 158, 161, 168, 171, 177, 180, 180, 192, 198, 200, 206, 209, 214, 219, 225, 230, 234, 243, 251, 256, 257, 266, 266, 271, 291, 294, 294, 360, 363, 366, 367, 390, 400, 404, 445, 447, 457, 471, 500], "q = (0, 0, 1/2)": [50, 50, 55, 55, 78, 78, 92, 92, 94, 94, 97, 97, 107, 107, 120, 120, 123, 123, 137, 137, 145, 145, 176, 176, 180, 180, 187, 187, 196, 196, 202, 202, 215, 215, 222, 222, 225, 225, 244, 244, 254, 254, 262, 262, 284, 284, 286, 286, 367, 367, 370, 370, 397, 397, 420, 420, 454, 454, 485, 485], "q = (1/2, 0, 1/2)": [58, 58, 61, 61, 77, 77, 82, 82, 98, 98, 100, 100, 113, 113, 119, 119, 128, 128, 133, 133, 142, 142, 163, 163, 185, 185, 186, 186, 194, 194, 204, 204, 215, 215, 221, 221, 237, 237, 246, 246, 250, 250, 258, 258, 275, 275, 294, 294, 366, 366, 371, 371, 389, 389, 425, 425, 452, 452, 486, 486], "q = (0, 1/2, 0)": [58, 58, 59, 59, 81, 81, 82, 82, 92, 92, 103, 103, 105, 105, 116, 116, 124, 124, 139, 139, 144, 144, 158, 158, 176, 176, 186, 186, 194, 194, 207, 207, 208, 208, 218, 218, 234, 234, 252, 252, 254, 254, 270, 270, 276, 276, 299, 299, 364, 364, 373, 373, 396, 396, 424, 424, 448, 448, 491, 491], "q = (1/2, 1/2, 0)": [59, 59, 65, 65, 71, 71, 88, 88, 92, 92, 100, 100, 107, 107, 120, 120, 132, 132, 134, 134, 141, 141, 162, 162, 175, 175, 182, 182, 196, 196, 203, 203, 208, 208, 211, 211, 238, 238, 251, 251, 255, 255, 265, 265, 281, 281, 301, 301, 364, 364, 372, 372, 395, 395, 423, 423, 444, 444, 491, 491], "q = (1/2, 1/2, 1/2)": [62, 62, 70, 70, 72, 72, 88, 88, 94, 94, 95, 95, 111, 111, 114, 114, 132, 132, 133, 133, 159, 159, 161, 161, 175, 175, 181, 181, 196, 196, 202, 202, 213, 213, 221, 221, 239, 239, 246, 246, 249, 249, 267, 267, 281, 281, 288, 288, 362, 362, 367, 367, 400, 400, 409, 409, 469, 469, 484, 484], "q = (0, 1/2, 1/2)": [65, 65, 69, 69, 72, 72, 89, 89, 95, 95, 96, 96, 104, 104, 108, 108, 134, 134, 135, 135, 159, 159, 161, 161, 178, 178, 180, 180, 196, 196, 203, 203, 213, 213, 217, 217, 241, 241, 250, 250, 254, 254, 262, 262, 277, 277, 288, 288, 362, 362, 367, 367, 401, 401, 412, 412, 470, 470, 483, 483]}, "dispersion_cm-1": {"(ζ, 0, 0)": {"ζ = 0": [0, 0, 0, 65, 67, 80, 81, 82, 95, 96, 99, 103, 108, 111, 116, 122, 125, 129, 141, 141, 154, 156, 160, 174, 175, 177, 182, 185, 194, 197, 200, 212, 214, 214, 219, 225, 228, 229, 232, 249, 252, 257, 268, 268, 271, 284, 290, 294, 362, 366, 366, 366, 390, 401, 404, 447, 449, 455, 464, 500], "ζ = 1/4*": [24, 28, 45, 65, 66, 68, 86, 87, 90, 97, 98, 104, 107, 109, 111, 115, 133, 135, 137, 143, 145, 161, 163, 168, 174, 175, 182, 184, 193, 196, 201, 208, 211, 214, 220, 224, 228, 231, 238, 251, 254, 256, 267, 267, 271, 288, 292, 294, 361, 364, 366, 366, 390, 401, 405, 447, 447, 456, 468, 500], "ζ = 1/2": [47, 48, 48, 59, 67, 72, 83, 89, 95, 97, 100, 101, 102, 106, 108, 110, 129, 134, 135, 142, 158, 158, 161, 168, 171, 177, 180, 180, 192, 198, 200, 206, 209, 214, 219, 225, 230, 234, 243, 251, 256, 257, 266, 266, 271, 291, 294, 294, 360, 363, 366, 367, 390, 400, 404, 445, 447, 457, 471, 500]}, "(0, ζ, 0)": {"ζ = 0": [0, 0, 0, 65, 67, 80, 81, 82, 95, 96, 99, 104, 108, 111, 116, 122, 125, 129, 140, 141, 154, 155, 156, 173, 174, 177, 182, 185, 185, 200, 201, 207, 214, 214, 220, 224, 229, 229, 232, 249, 257, 266, 267, 268, 268, 271, 294, 300, 365, 366, 366, 379, 390, 404, 413, 427, 450, 455, 463, 500], "ζ = 1/4*": [31, 33, 55, 68, 76, 80, 81, 81, 87, 94, 96, 97, 106, 112, 118, 119, 128, 132, 136, 138, 147, 155, 163, 163, 175, 177, 180, 186, 186, 201, 206, 206, 210, 212, 217, 219, 228, 236, 239, 250, 257, 263, 266, 267, 270, 278, 297, 300, 364, 365, 367, 382, 385, 404, 414, 435, 440, 451, 477, 498], "ζ = 1/2": [58, 58, 59, 59, 81, 81, 82, 82, 92, 92, 103, 103, 105, 105, 116, 116, 124, 124, 139, 139, 144, 144, 158, 158, 176, 176, 186, 186, 194, 194, 207, 207, 208, 208, 218, 218, 234, 234, 252, 252, 254, 254, 270, 270, 276, 276, 299, 299, 364, 364, 373, 373, 396, 396, 424, 424, 448, 448, 491, 491]}, "(0, 0, ζ)": {"ζ = 0": [0, 0, 0, 65, 67, 80, 81, 82, 95, 96, 99, 103, 108, 111, 116, 122, 125, 129, 141, 146, 154, 156, 172, 174, 174, 177, 182, 185, 186, 197, 200, 205, 212, 214, 214, 224, 225, 229, 232, 249, 257, 263, 268, 268, 271, 275, 290, 294, 362, 366, 366, 390, 399, 401, 404, 428, 447, 455, 457, 500], "ζ = 1/4*": [29, 32, 55, 64, 64, 80, 81, 89, 92, 95, 98, 103, 108, 111, 114, 118, 125, 126, 141, 145, 145, 153, 173, 173, 177, 177, 185, 187, 194, 195, 200, 208, 208, 216, 221, 223, 223, 228, 230, 248, 257, 262, 264, 264, 275, 279, 289, 292, 362, 367, 368, 380, 396, 402, 413, 423, 450, 456, 467, 496], "ζ = 1/2": [50, 50, 55, 55, 78, 78, 92, 92, 94, 94, 97, 97, 107, 107, 120, 120, 123, 123, 137, 137, 145, 145, 176, 176, 180, 180, 187, 187, 196, 196, 202, 202, 215, 215, 222, 222, 225, 225, 244, 244, 254, 254, 262, 262, 284, 284, 286, 286, 367, 367, 370, 370, 397, 397, 420, 420, 454, 454, 485, 485]}}, "density_of_states": {"bin_width_cm-1": 40, "percent_of_modes": [1, 9, 17, 11, 13, 13, 12, 4, 0, 9, 4, 4, 2]}, "mean_frequency_cm-1": 217, "mean_frequency_by_element_cm-1": {"Gd": 120, "O": 396, "S": 226}, "debye_temperature_of_the_mean_frequency_K": 417, "widest_gap_cm-1": 58, "branch_groups": [{"branches": 48, "range_cm-1": [0, 302], "kinetic_energy_percent": {"Gd": 49, "S": 48}}, {"branches": 12, "range_cm-1": [360, 501], "kinetic_energy_percent": {"O": 90}}], "zero_point_energy_meV_per_atom": 40.4, "vibrational_free_energy_meV_per_atom": {"50 K": 40, "100 K": 37, "200 K": 21, "298 K": -5, "600 K": -125, "1000 K": -342}, "vibrational_entropy_J_per_K_mol_atoms": {"50 K": 2.8, "100 K": 9.2, "200 K": 20.8, "298 K": 29.3, "600 K": 45.7, "1000 K": 58.2}, "isochoric_heat_capacity_J_per_K_mol_atoms": {"50 K": 5.8, "100 K": 13.0, "200 K": 19.9, "298 K": 22.3, "600 K": 24.2, "1000 K": 24.7}, "isochoric_specific_heat_at_298_K_J_per_g_K": 0.283, "mean_on_site_force_constant_N_per_m": {"Gd": 162, "O": 153, "S": 104}, "rms_displacement_along_one_axis_at_298_K_Å": {"Gd": 0.077, "O": 0.081, "S": 0.087}, "rms_displacement_along_one_axis_at_0_K_Å": {"Gd": 0.033, "O": 0.055, "S": 0.051}, "rms_displacement_by_axis_at_298_K_Å": {"Gd": {"a": 0.078, "b": 0.076, "c": 0.077}, "O": {"a": 0.08, "b": 0.08, "c": 0.082}, "S": {"a": 0.087, "b": 0.086, "c": 0.087}}}, "ground_state": {"method": "r²SCAN", "program": "dft", "energy_above_hull_meV_per_atom": 4, "magnetic_order": "antiferromagnetic", "kind_of_order_is_decided_in_this_method": false}, "notes_on_the_results": {"notes": ["The optical frequencies at Γ are without the shift of the longitudinal modes, which takes none above the highest.", "The zone's boundary is listed only where a wave doubles the cell. The softest mode there has 85% of its kinetic energy on Gd and 10% on S, and moves the atoms mostly along c. Gd moves furthest.", "The forces are those of its calculated antiferromagnetic order at 0 K.", "The remaining notes are on the crystal's structure and ground state.", "The magnetic order is undecided, since the lowest states are too close to rank with confidence."]}, "run_times": {"this_property": ["r²SCAN single point, 139 runs (spin-polarised): from 26 s to 4.3 min (both of those: 40 atoms, 24 k-points) on 16 vCPUs, summing to 3.2 h.", "PBEsol single point (40 atoms, 12 k-points, spin-polarised): 29 s on 4 vCPUs (AMD EPYC).", "PBEsol single point (40 atoms, 60 k-points, spin-polarised): 25 s on 16 vCPUs (Intel Xeon).", "PBEsol relaxation (40 atoms, 12 k-points, spin-polarised, 6 steps): 25 s on 16 vCPUs (AMD EPYC).", "PBEsol single point with band energies, 2 runs (40 atoms, 60 k-points, spin-polarised): 63 s (bands at 26 k-points) and 1.7 min (bands at 60 k-points) on 16 vCPUs (AMD EPYC).", "PBEsol DFPT permittivity and Born charges with their ground state (40 atoms, 24 k-points, further k-points of its own for the field's response, spin-polarised): 4.3 min on 16 vCPUs (AMD EPYC).", "phonopy, phonon spectrum and thermal properties from given force constants (20 atoms): 11 s on 4 vCPUs (Intel Xeon).", "phonopy, phonon density of states from given force constants (20 atoms): 4 s on 4 vCPUs (Intel Xeon).", "phonopy, phonon dispersion from given force constants (20 atoms): 2 s on 4 vCPUs (Intel Xeon).", "Together these used 53 vCPU-hours."]}}